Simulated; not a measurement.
{"formula": "YGe", "space_group": "Cmcm", "property": "surface energy and work function", "of": {"face": "(1 1 0)", "termination": "Y, with Ge at 1.10 Å beneath it as cut"}, "method": {"name": "r²SCAN on a slab", "program": "dft", "known_error": "In our r²SCAN tests, work functions were 0.2 eV too low on average and up to 0.7 (37 faces of 16 crystals), and five elements' mean surface energies within 21% of measurement; compounds' are untested."}, "notes": ["The surface stress is rough: in our test on one face of a metal, it went from 0.8 to 1.9 N/m with the mesh and the thickness.", "The cut breaks 26.3 Y–Ge (2.97 to 3.21 Å) and 8.8 Y–Y (3.57 Å) bonds per nm², for the two new faces together.", "The slab is bare and stoichiometric. A learned potential (PET-OMat) chose its cut and starting positions, from which r²SCAN relaxed it. A reconstruction may have been missed, and no other thickness was tried."], "values": {"surface_energy_J_per_m2": 1.63, "work_function_eV": 2.38, "tensile_surface_stress_averaged_over_directions_N_per_m": 1.0, "outer_atoms_move_out_from_slab_middle_A": {"Y": -0.23}}, "structure": {"cell": {"a": 4.286, "b": 10.728, "c": 3.955}, "sites": [["Y", "4c", 0, 0.1384, 0.25], ["Ge", "4c", 0, 0.4152, 0.25]], "relaxed_in": "r²SCAN", "starting_structure": "a calculated one from the Materials Project", "slab": {"atoms": 16, "thickness_A": 15.9, "surface_cell": {"a": 3.96, "b": 5.78, "gamma": 90.0}}}, "ground_state": {"method": "r²SCAN", "program": "dft", "energy_above_hull_meV_per_atom": 0, "magnetic_order": "none"}, "run_times": {"this_property": ["The learned potential PET-OMat, first guess at the structure, which DFT may not use (4 atoms): 8 s on 4 vCPUs (AMD EPYC).", "The learned potential PET-OMat, screening and relaxations of candidate slabs, 3 runs (at most 112 atoms): from 20 s (1 face) to 64 s (13 faces) on 16 vCPUs (Intel Xeon), summing to 1.8 min.", "r²SCAN relaxation in a fixed cell, 3 runs (cell with vacuum): from 49 s (12 atoms, 90 k-points, 4 steps) to 78 s (16 atoms, 70 k-points, 5 steps) on 16 vCPUs, summing to 3.4 min.", "r²SCAN single point, 3 runs (cell with vacuum): from 20 s (12 atoms, 182 k-points) to 44 s (16 atoms, 140 k-points) on 16 vCPUs (AMD EPYC), summing to 1.7 min.", "r²SCAN single point, 3 runs (4 atoms): from 23 s (2,366 k-points) to 39 s (2,380 k-points) on 4 vCPUs (Intel Xeon), summing to 89 s.", "Together these used 2.0 vCPU-hours.", "These runs were for 3 cuts of its faces together."]}}